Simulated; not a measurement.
{"formula": "Ca3SeF3", "space_group": "R-3", "property": "band gap", "method": {"name": "HSE06, without phonons or spin–orbit coupling, but for the values that name the coupling", "program": "dft", "known_error": "In our tests on 150 semiconductors to which it gave 1 to 4 eV, HSE06 missed the measured gap by 0.3 eV on average, and was up to about 1 eV too narrow in ionic ones."}, "notes": ["HSE06's band edges were sought on its k-mesh, at points where the ground state's bands lie at or near their edges, and where its own levels pointed to a narrower gap. So a place that symmetry doesn't fix is usually taken from those bands, and is only rough.", "Coordinates of k are in the reciprocal axes of the conventional cell."], "values": {"band_gap_eV": 1.59, "gap_type": "indirect", "valence_top_at": "zone-boundary point k = (0, 0.5, 1)", "conduction_bottom_at": "zone-boundary point k = (0, 0, 1.5)", "least_direct_gap_eV": 1.89, "least_direct_gap_at": "near k = (0.28, −0.17, 1.44)", "band_gap_with_spin_orbit_eV": 1.59}, "structure": {"cell": {"a": 6.837, "c": 19.865}, "sites": [["Ca", "18f", 0.0004, 0.3245, 0.0883], ["Se", "6c", 0, 0, 0.3333], ["F", "18f", -0.0004, 0.6669, 0.1278]], "relaxed_in": "r²SCAN", "starting_structure": "a calculated one from the Alexandria database"}, "ground_state": {"method": "r²SCAN", "program": "dft", "energy_above_hull_meV_per_atom": 92, "band_gap_eV": 1.15, "magnetic_order": "none"}, "notes_on_the_results": {"notes": ["Spin–orbit coupling doesn't change the gap in r²SCAN on this structure, and so is taken not to change HSE06's."]}, "run_times": {"this_property": ["HSE06 single point with band energies (14 atoms, 4×4×4 k-mesh, bands at 1 k-point): 23 s on 16 vCPUs (AMD EPYC).", "r²SCAN+SOC single point with band energies (14 atoms, 50 k-points, with a search for the band edges over many further k-points): 15 s on 16 vCPUs (AMD EPYC).", "Together these used 10 vCPU-minutes.", "Of these, the runs added for a study of the band edges with spin–orbit coupling (methods run: r²SCAN+SOC) used 4.0 vCPU-minutes.", "A calculation may also rest on runs that weren't added for it."]}}